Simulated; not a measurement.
{"formula": "CuAu7Ga2Sb2", "space_group": "I4/mmm", "property": "optical response and colour of a metal", "method": {"name": "r²SCAN", "program": "dft", "known_error": "In our tests on 21 metals, its reflectance near 633 nm missed the measured one by 4 percentage points in the median, but by 19 to 28 in copper, TiN and AuAl₂, and in an earlier test by 38 in VN."}, "notes": ["The spectrum is that of independent particles, without local fields or spin–orbit coupling. The free electrons' damping isn't calculated, but taken as 0.1 eV. The transitions between bands are smeared by 0.1 eV, and their lifetimes, which would smooth peaks and dips, are left out.", "A reflectance is a flat surface's at normal incidence, and the colour is that of its mirror reflection in daylight. They and ε are means over polarisations. The film is free-standing and has that mean ε, and the sunlight is AM1.5G. The sphere is far smaller than the wavelength, and a value for a range is a mean over photon energy.", "r²SCAN puts the filled d bands of Au too high, so any transitions from them begin too low, in a true metal by some tenths of an eV.", "The lowest plasmon is taken as the first energy at which ε₁ rises through zero with an ε₂ under 2, or under 5 if that zero is sharp."], "structure": {"cell": {"a": 3.976, "c": 31.379}, "sites": [["Cu", "2a", 0, 0, 0], ["Au", "2b", 0, 0, 0.5], ["Au", "4e", 0, 0, 0.2998], ["Au", "8g", 0, 0.5, 0.0667], ["Ga", "4e", 0, 0, 0.3788], ["Sb", "4e", 0, 0, 0.2116]], "relaxed_in": "r²SCAN", "starting_structure": "a calculated one from the Alexandria database"}, "values": {"unscreened_plasma_energy_of_free_electrons_eV": 5.85, "least_unscreened_plasma_energy_over_polarisations_eV": 3.03, "polarisation_of_plasmon_and_onset": "across c", "lowest_plasmon_eV": null, "interband_onset_eV": null, "reflectance_percent": {"450 nm": 68, "550 nm": 78, "633 nm": 80, "650 nm": 79}, "permittivity_at_633_nm": {"ε1": -19, "ε2": 17}, "interband_ε2": {"0.5 eV": 106, "0.75 eV": 65, "1 eV": 53, "1.25 eV": 41, "1.5 eV": 29, "2 eV": 15, "3 eV": 7.1, "5 eV": 4.4}, "plasmonic_quality_−ε1/ε2_at_633_nm": 1.2, "colour_CIELAB": {"L*": 90, "a*": -1, "b*": 7, "C*": 7}, "sunlight_absorbed_by_an_opaque_piece_percent": 22, "daylight_through_a_10_nm_film_percent": 26, "width_of_hyperbolic_range_eV": 0.0, "absorption_of_a_small_sphere_in_water_um2_per_um3": {"400 to 700 nm": 16, "700 to 1350 nm": 1.9}, "mean_interband_ε2_from_800_to_2500_nm": 54}, "ground_state": {"method": "r²SCAN", "program": "dft", "energy_above_hull_meV_per_atom": 75, "magnetic_order": "none"}, "notes_on_the_results": {"notes": ["The free electrons' plasma energy is 5.85 eV (6.8 across c and 3.0 along c). The plasmon is given for light polarised across c, where the crystal conducts best. That polarisation's ε₁ first rises through zero at 9.53 eV, but with an ε₂ of 2.0 that is too damped to count as a plasmon. With such a loss a zero counts only if its width is under a fifth of its energy, and this one's width is 6.17 eV. That polarisation has no plasmon up to 21 eV.", "For light polarised across c, the ε₂ of the transitions between bands is already over 1 at 0.3 eV, the lowest energy that is looked at, so no onset is given.", "At 633 nm, by axis, ε is −23 + 10i across c and −13 + 30i along c. Depending on the polarisation, it reflects 85% across c and 68% along c, a contrast of 17 points.", "The absorption of a small sphere of it in water has no strong, clear peak between 0.5 and 5 eV, but rises to 109 μm² per μm³ by 5 eV. The sphere's plasmon needs ε₁ near −3.5 and a small ε₂.", "From 0.51 eV to 1.29 eV, ε₁ is negative for one polarisation and positive for another. But to count as hyperbolic it has to be larger in size than ε₂ in both, and no such range is 0.05 eV wide. Within that stretch it comes nearest at 0.92 eV, where ε is −85 + 65i across c and 23 + 53i along c.", "The remaining notes are on the crystal's structure and ground state.", "The crystal's relaxation began in space group C2/m with 12 atoms in the primitive cell, and ended within 0.03 Å of the higher symmetry of space group I4/mmm."]}, "run_times": {"this_property": ["r²SCAN single point with independent-particle optics (12 atoms, 256 k-points, 128-point k-mesh for the optics, 179 bands, k·p interpolation between the k-points): 2.7 min on 16 vCPUs (Intel Xeon)."]}}